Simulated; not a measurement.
{"formula": "MnPtS4", "space_group": "C2/m", "property": "dielectric response", "method": {"name": "r²SCAN+rVV10 finite displacements for the vibrations and the Born charges, by forces and Berry phases, and PBEsol+U (U = 3.9 eV on Mn) perturbation theory for the electronic permittivity, at 0 K, in its magnetic order", "program": "dft", "known_error": "In our tests on magnetic insulators, nearly all with a U, PBEsol's electronic permittivity on its own structures was typically 17% above the measured one (17 crystals, whose mean errors ran from 5 to 40%), and in CrN, where it stood in as it does here, both permittivities were about 35% above those of one measured film, but no tested crystal was made of layers or chains."}, "notes": ["The values leave out spin–orbit coupling.", "The remaining notes are on the crystal's structure and ground state.", "Without a U, the gap in r²SCAN+rVV10 of a compound with moments on an open d shell can be several times too narrow.", "r²SCAN+rVV10 can choose the wrong magnetic order, or give one to a crystal that really has none."], "caution": "Some of these results are doubtful; see the notes after them.", "values": {"static_permittivity": null, "electronic_permittivity": null, "ionic_permittivity": null, "refractive_index": null, "principal_refractive_indices": null, "birefringence": null, "reflectance_below_the_gap": null, "electronic_polarisability_Å3_per_formula_unit": null, "static_permittivity_tensor": null, "electronic_permittivity_tensor": null, "born_charges_e": null, "infrared_active_frequencies_cm-1": null, "permittivity_that_each_adds": null, "other_optical_frequencies_cm-1": null, "highest_polar_longitudinal_frequency_cm-1": null}, "structure": {"cell": {"a": 12.449, "b": 3.458, "c": 5.957, "beta": 118.3}, "sites": [["Mn", "2a", 0, 0, 0], ["Pt", "2d", 0, 0.5, 0.5], ["S", "4i", 0.117, 0, 0.4457], ["S", "4i", 0.3829, 0, 0.0453]], "relaxed_in": "r²SCAN+rVV10", "starting_structure": "a calculated one from the Alexandria database"}, "ground_state": {"method": "r²SCAN+rVV10", "program": "dft", "energy_above_hull_meV_per_atom": 28, "magnetic_order": "antiferromagnetic"}, "notes_on_the_results": {"notes": ["Perturbation theory here doesn't take r²SCAN with spin, so the electronic permittivity is PBEsol+U's, on the same structure. HSE06 gave no electronic permittivity. The response to a field didn't converge with the k-points of our usual mesh, and no finer one was run. So PBEsol stood in for HSE06, with a U of 3.9 eV on Mn. In our tests PBEsol+U's value was 8 to 34% above HSE06's in seven magnets, and 81% in one with a narrow gap, so it doesn't compare well with another crystal's in HSE06.", "The numbers that follow are only as calculated, and are too unsure to count as results. In PBEsol+U the least direct gap is only 0.22 eV, under our limit of 0.3 eV, below which the response to a field may not be converged.", "Electronic permittivity ε∞, with the ions held: 21.30 along b, and from 13.24 to 21.16 in the plane of a and c, with a mean of 18.57. Well below the gap and above the vibrations, the mean gives a refractive index of 4.309, and the birefringence is 0.977. Light that passes straight through the layers has indices of 4.597 and 4.615, which differ by 0.019.", "Born charges in e, as means over directions: Mn +3.54 (principal values +0.51, +4.97 and +5.15), Pt +1.81 (principal values +0.03, +2.60 and +2.80), S1 −1.16 (principal values −1.90, −1.51 and −0.08), S2 −1.51 (principal values −2.37, −1.98 and −0.19).", "Static permittivity, with the ions free and the cell held: 27.0 along b, and from 13.3 to 26.4 in the plane of a and c, with a mean of 22.2. For a field straight across the layers the static permittivity is 13.3. Of the 3.66 that the ions add to the mean permittivity, 1.39 comes from the vibration at 272 cm⁻¹ (kinetic energy 53% S and 47% Mn), 0.92 from that at 291 cm⁻¹ (72% S and 25% Pt) and 0.44 from that at 312 cm⁻¹ (76% S and 23% Pt). The lowest vibration that adds 0.1 or more is at 115 cm⁻¹ (40% S, 35% Mn and 26% Pt), and adds 0.11. The polar vibrations' mean frequency, weighted by what each adds and taken over inverse squares, is 247 cm⁻¹.", "Optical vibrations at Γ, without the longitudinal shift, in cm⁻¹: 115*, 118*, 188*, 248, 262, 272*, 291*, 293, 301, 312*, 313, 321*, 340*, 349, 360*. Those marked * are infrared-active. The lowest optical vibration's kinetic energy is 40% S, 35% Mn and 26% Pt, and the highest one's 52% S and 45% Mn. With the field that a long polar wave brings, the highest frequency in any direction is 361 cm⁻¹.", "A comparison in PBEsol, with a U of 3.9 eV on Mn, without dispersion forces, on the crystal relaxed again, gave no result. In PBEsol+U the crystal has no gap, so it screens a steady field completely. That relaxation, and any run in PBEsol with phonons or Berry phases, count in this record's times, but not in its values."]}, "run_times": {"this_property": ["r²SCAN+rVV10 finite-difference Γ-point phonons with their ground state (12 atoms, 225 k-points, spin-polarised): 12 min on 16 vCPUs (Intel Xeon).", "r²SCAN+rVV10 single point with Berry-phase polarisation, 13 runs (12 atoms, 11×11×11 k-mesh, spin-polarised): 35 s to 3.6 min each on 16 vCPUs, summing to 34 min.", "HSE06 single point (12 atoms, 40 k-points, spin-polarised): 39 s on 16 vCPUs (Intel Xeon).", "HSE06 DFPT permittivity and Born charges with their ground state (12 atoms, 40 k-points, spin-polarised): 44 min on 32 vCPUs (Intel Xeon).", "PBEsol+U single point, 18 runs (12 atoms, spin-polarised): from 7 s (36 k-points, light settings) to 16 s (54 k-points) on 4 vCPUs, summing to 3.2 min.", "PBEsol+U single point (12 atoms, 225 k-points, spin-polarised): 11 s on 16 vCPUs (Intel Xeon).", "PBEsol+U search for the lowest filling of the orbitals, 3 runs (12 atoms, spin-polarised, light settings): from 5 s (16 k-points) to 10 s (24 k-points) on 4 vCPUs, summing to 23 s.", "PBEsol+U single point with band energies, 4 runs (12 atoms, spin-polarised): from 13 s (225 k-points, bands at 10 k-points) to 32 s (480 k-points, bands at 315 k-points) on 16 vCPUs, summing to 86 s.", "PBEsol+U DFPT permittivity and Born charges with their ground state (12 atoms, 225 k-points, 900-point k-mesh for the density and further k-points of its own for the field's response, spin-polarised): 3.3 min on 32 vCPUs (Intel Xeon).", "PBEsol+U relaxation, 3 runs (12 atoms, spin-polarised): from 25 s (480 k-points, 2 steps) to 33 s (108 k-points, 12 steps) on 16 vCPUs (AMD EPYC), summing to 85 s.", "Together these used 39 vCPU-hours."]}}